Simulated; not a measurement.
{"formula": "CsTa3O6(SeO3)2", "space_group": "P-3m1", "property": "the gap and the moments in a hybrid functional", "method": {"name": "a hybrid functional, starting from the crystal as relaxed in r²SCAN", "program": "dft", "settings": {"hybrid": "r2SCANh"}, "run_in": "r²SCANh", "as_run": ["The DFT code calculated the crystal as relaxed in r²SCAN, with no atom moved, in r²SCANh, which has 10% exact exchange at every range, with the rest of exchange and correlation from r²SCAN."], "in_general": "Bands and any moments are made self-consistent in the hybrid from the ground state's magnetic order, with atoms held and without spin–orbit coupling. The less a crystal screens, the more exact exchange it needs. In our tests against 125 nonmagnetic solids' measured gaps, HSE06 was mostly nearer where PBE0 gave under 5 eV, which averaged 0.5 too wide. PBE0 was nearer above. Beyond 6.5 eV both fell short. The DFT code gives the levels and the moments, and our own scripts find the band edges among them."}, "notes": ["The DFT code calculated the crystal as relaxed in r²SCAN, with no atom moved, in r²SCANh, which has 10% exact exchange at every range, with the rest of exchange and correlation from r²SCAN."], "structure": {"cell": {"a": 5.549, "c": 10.662}, "sites": [["Cs", "1a", 0, 0, 0], ["Ta", "1b", 0, 0, 0.5], ["Ta", "2d", "1/3", "2/3", 0.3016], ["Se", "2d", "1/3", "2/3", 0.7501], ["O", "6i", 0.1658, 0.8342, 0.3918], ["O", "6i", 0.4925, 0.5075, 0.8233]], "relaxed_in": "r²SCAN", "starting_structure": "a measured one from the Crystallography Open Database"}, "values": {"band_gap_by_r²SCANh_in_eV": 3.99}, "notes_on_the_results": {"notes": ["Band gap (r²SCANh): 3.99 eV, direct, at Γ. r²SCAN's own gap is 3.16 eV, and direct."]}, "run_times": {"this_calculation": ["r²SCANh single point with band energies (18 atoms, 36 k-points, bands at 4 k-points): 23 s on 16 vCPUs (AMD EPYC)."]}}